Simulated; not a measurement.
{"formula": "SnVO2", "space_group": "C2/m", "property": "phonon spectrum", "method": {"name": "harmonic phonons by finite displacements in r²SCAN+U", "program": "The DFT code for the forces and phonopy 4.13 for the dynamical matrices, with our own scripts for the force constants, their interpolation and the sums", "known_error": "In our tests on crystals that r²SCAN makes magnetic metals, the highest optical frequency at Γ, without any longitudinal shift, was typically 4% from the measured one and at worst 19% (12 crystals), but it gave a stable ferromagnet (hcp Co) a large imaginary mode in two programs. Those tests had phonopy's usual interpolation, and not this one, which hasn't been tested against measurement. It's least sure for the softest sound waves, which it can make too stiff or too soft, and so for the displacements, above all in layers, chains or molecules."}, "notes": ["The force constants are from frozen waves at 14 distinct wavevectors, on a superlattice that is at least 12 Å across.", "The electrons are smeared by 0.15 eV, which weakens any anomaly that comes from the Fermi surface.", "The sums over the modes are given whether or not the crystal survives to each temperature, and leave out anharmonicity, thermal expansion, the electrons' part and the spins' part.", "The k-points can move a metal's low modes far: in our tests a denser mesh raised one by half in one metal, and made a large imaginary one real in another.", "An instability that the Fermi surface causes between the calculated wavevectors could be missed, as could a weak one to a uniform strain.", "The Debye temperature is that of a Debye spectrum with the same mean frequency, and can lie far from the usual one, which rests on the sound waves.", "Wavevectors q are in the reciprocal axes of the conventional cell.", "The values leave out spin–orbit coupling.", "The remaining notes are on the crystal's structure and ground state.", "r²SCAN+U can choose the wrong magnetic order, or give one to a crystal that really has none.", "With a U, an order of the d orbitals can distort a crystal far more than it really does."], "caution": "Some of these results are doubtful; see the notes after them.", "structure": {"cell": {"a": 5.449, "b": 3.032, "c": 6.816, "beta": 104.53}, "sites": [["Sn", "2a", 0, 0, 0], ["V", "2d", 0, 0.5, 0.5], ["O", "4i", 0.1125, 0, 0.347]], "relaxed_in": "r²SCAN+U (U = 1 eV on V)", "starting_structure": "a calculated one from the Alexandria database"}, "values": {"has_imaginary_modes": false, "highest_frequency_cm-1": 579, "optical_frequencies_at_gamma_cm-1": [59, 66, 161, 371, 396, 410, 421, 441, 568], "frequencies_at_zone_boundary_cm-1": {"q = (0, 0, 1/2)": [38, 43, 56, 60, 146, 187, 372, 394, 407, 437, 487, 555], "q = (1, 0, 0)": [50, 70, 170, 199, 224, 301, 365, 371, 390, 396, 441, 556], "q = (1, 0, 1/2)": [50, 104, 177, 199, 218, 314, 346, 365, 372, 432, 460, 547], "q = (1/2, 1/2, 1/2)": [57, 68, 171, 206, 221, 356, 374, 403, 405, 433, 459, 515], "q = (1/2, 1/2, 0)": [57, 80, 186, 193, 222, 297, 356, 372, 419, 431, 504, 516]}, "dispersion_cm-1": {"(ζ, 0, 0)": {"ζ = 0": [0, 0, 0, 59, 66, 161, 371, 396, 410, 421, 441, 568], "ζ = 1/4*": [38, 42, 73, 91, 126, 163, 369, 395, 395, 425, 459, 569], "ζ = 1/2": [51, 68, 125, 142, 171, 220, 358, 367, 394, 414, 476, 577], "ζ = 3/4*": [52, 70, 158, 184, 208, 283, 355, 361, 384, 404, 463, 569], "ζ = 1": [50, 70, 170, 199, 224, 301, 365, 371, 390, 396, 441, 556]}, "(0, ζ, 0)": {"ζ = 0": [0, 0, 0, 59, 66, 161, 371, 396, 410, 421, 441, 568], "ζ = 1/4*": [56, 63, 121, 134, 169, 230, 379, 400, 404, 424, 475, 547], "ζ = 1/2": [77, 110, 174, 182, 242, 322, 350, 369, 411, 427, 496, 524], "ζ = 3/4*": [75, 136, 153, 215, 284, 297, 357, 374, 376, 423, 451, 528], "ζ = 1": [50, 70, 170, 199, 224, 301, 365, 371, 390, 396, 441, 556]}, "(0, 0, ζ)": {"ζ = 0": [0, 0, 0, 59, 66, 161, 371, 396, 410, 421, 441, 568], "ζ = 1/8*": [15, 15, 48, 59, 66, 171, 371, 395, 409, 426, 443, 568], "ζ = 1/4*": [27, 28, 58, 64, 93, 186, 372, 395, 408, 434, 454, 565], "ζ = 3/8*": [35, 38, 57, 62, 129, 190, 372, 394, 407, 437, 475, 559], "ζ = 1/2": [38, 43, 56, 60, 146, 187, 372, 394, 407, 437, 487, 555]}}, "density_of_states": {"bin_width_cm-1": 40, "percent_of_modes": [0, 12, 7, 6, 10, 7, 3, 3, 7, 15, 13, 7, 4, 5, 1]}, "mean_frequency_cm-1": 295, "mean_frequency_by_element_cm-1": {"Sn": 107, "V": 272, "O": 401}, "debye_temperature_of_the_mean_frequency_K": 566, "widest_gap_cm-1": 0, "zero_point_energy_meV_per_atom": 54.9, "vibrational_free_energy_meV_per_atom": {"50 K": 55, "100 K": 52, "200 K": 41, "298 K": 21, "600 K": -79, "1000 K": -268}, "vibrational_entropy_J_per_K_mol_atoms": {"50 K": 2.2, "100 K": 6.7, "200 K": 15.7, "298 K": 23.3, "600 K": 38.9, "1000 K": 51.3}, "isochoric_heat_capacity_J_per_K_mol_atoms": {"50 K": 4.1, "100 K": 9.3, "200 K": 17.0, "298 K": 20.6, "600 K": 23.7, "1000 K": 24.5}, "isochoric_specific_heat_at_298_K_J_per_g_K": 0.408, "mean_on_site_force_constant_N_per_m": {"Sn": 98, "V": 257, "O": 161}, "rms_displacement_along_one_axis_at_298_K_Å": {"Sn": 0.096, "V": 0.066, "O": 0.075}, "rms_displacement_along_one_axis_at_0_K_Å": {"Sn": 0.04, "V": 0.039, "O": 0.054}, "rms_displacement_by_axis_at_298_K_Å": {"Sn": {"a": 0.096, "b": 0.091, "c": 0.099}, "V": {"a": 0.065, "b": 0.063, "c": 0.069}, "O": {"a": 0.077, "b": 0.075, "c": 0.074}}}, "ground_state": {"method": "r²SCAN+U", "program": "dft", "energy_above_hull_meV_per_atom": 111, "magnetic_order": "antiferromagnetic", "kind_of_order_is_decided_in_this_method": false}, "notes_on_the_results": {"notes": ["For the interpolation, each force constant is shared among its pair's periodic images, with weights that fall as the seventh power of their distance, and the shares are then adjusted to meet Born and Huang's conditions of rotational invariance and zero stress. That leaves the modes at the superlattice's own wavevectors as they were calculated.", "The zone's boundary is listed only where a wave doubles the cell. The softest mode there has 100% of its kinetic energy on Sn, and moves the atoms mostly along a. Sn moves furthest.", "The spectrum has no gap wider than 6 cm⁻¹.", "It's calculated as a metal, without LO–TO splitting, so if the real crystal has a gap, the top of each band of modes may be too low.", "The forces are those of its calculated antiferromagnetic order at 0 K.", "Its d or f orbitals are ordered, and how its modes split depends on which of their states the search found.", "The dispersion's lines are in the reciprocal axes of the conventional cell, and run from Γ up to the wave that doubles the primitive cell. A point with * is interpolated, which is least sure for the lowest branches, and can make a real mode imaginary, or an imaginary one real.", "The remaining notes are on the crystal's structure and ground state.", "The crystal's relaxation began in space group R-3m with 4 atoms in the primitive cell, and didn't keep that symmetry.", "The magnetic order is undecided, since the lowest states are too close to rank with confidence.", "The crystal comes out as a metal with its U, which suits insulators: a U favours moments, and an order of charges or orbitals that would open a gap can be missed."]}, "run_times": {"this_property": ["r²SCAN+U single point, 82 runs (spin-polarised): from 76 s (8 atoms, 1,344 k-points) to 12 min (32 atoms, 336 k-points) on 16 vCPUs, summing to 6.9 h.", "phonopy, phonon spectrum and thermal properties from given force constants (4 atoms): 1 s on 4 vCPUs (Intel Xeon).", "phonopy, phonon spectrum and thermal properties from given force constants (4 atoms): 3 s on 1 vCPU (Intel Xeon).", "phonopy, phonon density of states from given force constants (4 atoms): 1 s on 1 vCPU (Intel Xeon).", "phonopy, phonon dispersion from given force constants (4 atoms): 1 s on 1 vCPU (Intel Xeon).", "Together these used 111 vCPU-hours."]}}